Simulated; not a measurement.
{"material": "Si₀.₂₈₁₂₅Ge₀.₇₁₈₇₅/Ge on Ge(001)", "family": "junctions of silicon, germanium and tin", "design": {"substrate": "Ge", "face": "001", "first": "Si0.28125Ge0.71875", "second": "Ge"}, "junction": "Si₀.₂₈₁₂₅Ge₀.₇₁₈₇₅/Ge on Ge(001)", "substrate": "Ge", "face": "001", "method": "VASP. Each layer is strained to the substrate's lattice and relaxed in r²SCAN+rVV10. Its band edges are HSE06's, plus the shift that spin–orbit coupling gives the valence edge in r²SCAN. A superlattice of the two, relaxed in r²SCAN, lines them up. An alloy's conduction edge is the centre of its lowest unfolded valley. Its valence edge comes from the centre of its cell's three top levels, split again by the standard three-band formula, with its parents' calculated splitting under this strain and the cell's own strength of spin–orbit coupling.", "check_against_measurements": {"summary": "Against 19 measured junctions on (001), the barrier for holes missed by 0.10 eV on average, which passed narrowly. Most were measured by only one laboratory each, 17 have pure silicon as one side, and only three differ in tin, by up to 10%. The four barriers for electrons all join silicon to alloys with at most 35% germanium, so those in germanium-rich or tin alloys are unchecked, as are junctions of germanium with its tin alloys, the (110) face and the gaps.", "properties": {"barrier for holes": {"bar": "met", "least_change_taken_as_resolved": "0.2 eV"}, "barrier for electrons": {"bar": "missed, with only four measured junctions against the six needed, though those were 0.05 eV off on average", "least_change_taken_as_resolved": "0.2 eV"}}}, "limits": "The atoms are at rest and the interfaces abrupt. Each layer is taken as coherent and uniform, whether or not it could be grown so. This method's gaps are mostly too small, by up to about 0.3 eV in cubic III–V compounds, 0.5 in cubic II–VI ones and 0.9 in ZnO, so it can close a narrow gap that is really open. Against the centre of the top levels in cells of 256 atoms, in r²SCAN without spin–orbit coupling, an alloy's valence edge was mostly within 0.04 eV, but up to 0.12 too low in alloys of very unlike anions, whose highest, partly localised level lay up to 0.18 above it. The small cell also mixes the valleys, so the conduction edge can lie 0.3 eV above the cell's lowest level, and is then uncertain by about 0.1.", "definition": "A barrier is the step in energy that a carrier meets in passing from the first layer into the second, as the mean of the superlattice's two interfaces. For electrons it is the second layer's conduction edge less the first's, and for holes the first layer's valence edge less the second's.", "barriers_eV": {"HSE06": {"electrons": 0.113, "holes": -0.118}, "HSE06 with spin–orbit coupling": {"electrons": 0.113, "holes": -0.172}}, "alignment_as_calculated": "of type II, with electrons in the first layer and holes in the second, whose edges lie 0.60 eV apart, though its smaller barrier is near enough to zero for the method's error to change the type", "first_layer": {"material": "Si0.28125Ge0.71875", "cell": "one special quasirandom structure of 32 atoms", "unstrained_a_by_Vegards_law_A": 5.589, "mean_strain_in_plane_percent": 1.09, "strain_along_growth_axis_percent": -1.0, "mean_tensile_stress_in_plane_GPa": 1.8, "mean_bond_lengths_A": {"Ge–Ge": 2.452, "Si–Ge": 2.412, "Si–Si": 2.377}, "band_gap_eV": {"HSE06": 0.817, "HSE06 with spin–orbit coupling": 0.774}, "HSE06_valleys_above_conduction_edge_eV": {"Δ": [0.22, 0.21, 0.0], "X": [0.35, 0.33, 0.11], "L": [0.2, 0.21, 0.18, 0.19], "Γ": [0.74]}, "splitting_of_top_two_valence_bands_from_its_parents_under_this_strain_eV": 0.111, "small_cells_own_highest_level_above_the_valence_edge_eV": 0.004, "structure_before_relaxing": {"cell_A": [[7.99, 0.0, 0.0], [0.0, 7.99, 0.0], [0.0, 0.0, 11.065]], "symbols": ["Si", "Si", "Si", "Ge", "Ge", "Si", "Ge", "Ge", "Ge", "Ge", "Ge", "Si", "Ge", "Ge", "Ge", "Si", "Ge", "Si", "Ge", "Ge", "Ge", "Ge", "Ge", "Ge", "Si", "Ge", "Ge", "Ge", "Ge", "Ge", "Ge", "Si"], "positions_A": [[0.0, 0.0, 0.692], [1.998, 0.0, 2.075], [1.998, 1.998, 3.458], [0.0, 1.998, 4.841], [0.0, 0.0, 6.224], [1.998, 0.0, 7.607], [1.998, 1.998, 8.99], [0.0, 1.998, 10.373], [0.0, 3.995, 0.692], [1.998, 3.995, 2.075], [1.998, 5.993, 3.458], [0.0, 5.993, 4.841], [0.0, 3.995, 6.224], [1.998, 3.995, 7.607], [1.998, 5.993, 8.99], [0.0, 5.993, 10.373], [3.995, 0.0, 0.692], [5.993, 0.0, 2.075], [5.993, 1.998, 3.458], [3.995, 1.998, 4.841], [3.995, 0.0, 6.224], [5.993, 0.0, 7.607], [5.993, 1.998, 8.99], [3.995, 1.998, 10.373], [3.995, 3.995, 0.692], [5.993, 3.995, 2.075], [5.993, 5.993, 3.458], [3.995, 5.993, 4.841], [3.995, 3.995, 6.224], [5.993, 3.995, 7.607], [5.993, 5.993, 8.99], [3.995, 5.993, 10.373]]}, "structure_after_relaxing": {"cell_A": [[7.99, 0.0, 0.0], [0.0, 7.99, 0.0], [0.0, 0.0, 11.066]], "symbols": ["Si", "Si", "Si", "Ge", "Ge", "Si", "Ge", "Ge", "Ge", "Ge", "Ge", "Si", "Ge", "Ge", "Ge", "Si", "Ge", "Si", "Ge", "Ge", "Ge", "Ge", "Ge", "Ge", "Si", "Ge", "Ge", "Ge", "Ge", "Ge", "Ge", "Si"], "positions_A": [[0.003, -0.022, 0.719], [1.969, 0.013, 2.069], [1.996, 1.97, 3.413], [0.03, 1.988, 4.807], [0.031, -0.029, 6.226], [1.997, -0.013, 7.621], [1.993, 1.968, 8.979], [0.004, 1.96, 10.401], [0.01, 4.018, 0.669], [2.02, 3.979, 2.069], [1.97, 6.019, 3.446], [0.005, 6.0, 4.829], [0.005, 4.022, 6.189], [1.988, 4.009, 7.619], [1.998, 6.024, 9.033], [0.008, 6.029, 10.409], [3.992, -0.027, 0.725], [6.021, -0.011, 2.049], [5.993, 1.967, 3.418], [3.964, 1.979, 4.807], [3.964, -0.002, 6.249], [5.993, -0.009, 7.616], [5.997, 1.994, 9.002], [3.99, 2.014, 10.4], [3.986, 4.022, 0.677], [5.971, 4.008, 2.046], [6.021, 6.026, 3.452], [3.99, 6.009, 4.829], [3.99, 3.995, 6.211], [6.002, 4.005, 7.613], [5.993, 5.997, 9.056], [3.986, 5.98, 10.409]]}}, "second_layer": {"material": "Ge", "cell": "four atoms", "unstrained_a_by_Vegards_law_A": 5.65, "mean_strain_in_plane_percent": 0.0, "strain_along_growth_axis_percent": 0.0, "mean_tensile_stress_in_plane_GPa": -0.0, "mean_bond_lengths_A": {"Ge–Ge": 2.447}, "band_gap_eV": {"HSE06": 0.812, "HSE06 with spin–orbit coupling": 0.716}, "HSE06_valleys_above_conduction_edge_eV": {"L": [-0.0, -0.0, 0.0, 0.0], "Γ": [0.09], "Δ": [0.24, 0.24, 0.24], "X": [0.44, 0.44, 0.44]}, "r2SCAN_splitting_of_top_two_valence_bands_eV": 0.0, "structure_before_relaxing": {"cell_A": [[3.995, 0.0, 0.0], [0.0, 3.995, 0.0], [0.0, 0.0, 5.65]], "symbols": ["Ge", "Ge", "Ge", "Ge"], "positions_A": [[0.0, 0.0, 0.706], [1.998, 0.0, 2.119], [1.998, 1.998, 3.531], [0.0, 1.998, 4.944]]}, "structure_after_relaxing": {"cell_A": [[3.995, 0.0, 0.0], [0.0, 3.995, 0.0], [0.0, 0.0, 5.65]], "symbols": ["Ge", "Ge", "Ge", "Ge"], "positions_A": [[0.0, 0.0, 0.706], [1.998, 0.0, 2.119], [1.998, 1.998, 3.531], [0.0, 1.998, 4.944]]}}, "superlattice_before_relaxing": {"cell_A": [[7.99, 0.0, 0.0], [0.0, 7.99, 0.0], [0.0, 0.0, 33.549]], "symbols": ["Si", "Si", "Si", "Ge", "Ge", "Si", "Ge", "Ge", "Ge", "Ge", "Ge", "Si", "Ge", "Ge", "Ge", "Si", "Ge", "Si", "Ge", "Ge", "Ge", "Ge", "Ge", "Ge", "Si", "Ge", "Ge", "Ge", "Ge", "Ge", "Ge", "Si", "Si", "Si", "Si", "Ge", "Ge", "Ge", "Ge", "Si", "Ge", "Si", "Ge", "Ge", "Si", "Ge", "Ge", "Ge", "Ge", "Ge", "Ge", "Ge", "Ge", "Ge", "Ge", "Ge", "Ge", "Ge", "Ge", "Ge", "Ge", "Ge", "Ge", "Ge", "Ge", "Ge", "Ge", "Ge", "Ge", "Ge", "Ge", "Ge", "Ge", "Ge", "Ge", "Ge", "Ge", "Ge", "Ge", "Ge", "Ge", "Ge", "Ge", "Ge", "Ge", "Ge", "Ge", "Ge", "Ge", "Ge", "Ge", "Ge", "Ge", "Ge", "Ge", "Ge"], "positions_A": [[0.003, 7.968, 0.719], [1.969, 0.013, 2.069], [1.996, 1.97, 3.413], [0.03, 1.988, 4.807], [0.031, 7.961, 6.226], [1.997, 7.978, 7.621], [1.993, 1.968, 8.979], [0.004, 1.96, 10.401], [0.01, 4.018, 0.669], [2.02, 3.979, 2.069], [1.97, 6.019, 3.446], [0.005, 6.0, 4.829], [0.005, 4.022, 6.189], [1.988, 4.009, 7.619], [1.998, 6.024, 9.033], [0.008, 6.029, 10.409], [3.992, 7.964, 0.725], [6.021, 7.98, 2.049], [5.993, 1.967, 3.418], [3.964, 1.979, 4.807], [3.964, 7.988, 6.249], [5.993, 7.981, 7.616], [5.997, 1.994, 9.002], [3.99, 2.014, 10.4], [3.986, 4.022, 0.677], [5.971, 4.008, 2.046], [6.021, 6.026, 3.452], [3.99, 6.009, 4.829], [3.99, 3.995, 6.211], [6.002, 4.005, 7.613], [5.993, 5.997, 9.056], [3.986, 5.98, 10.409], [0.003, 7.968, 11.785], [1.969, 0.013, 13.135], [1.996, 1.97, 14.48], [0.03, 1.988, 15.873], [0.01, 4.018, 11.735], [2.02, 3.979, 13.135], [1.97, 6.019, 14.512], [0.005, 6.0, 15.895], [3.992, 7.964, 11.791], [6.021, 7.98, 13.115], [5.993, 1.967, 14.484], [3.964, 1.979, 15.873], [3.986, 4.022, 11.743], [5.971, 4.008, 13.112], [6.021, 6.026, 14.518], [3.99, 6.009, 15.895], [7.99, 7.99, 17.305], [1.998, 7.99, 18.718], [1.998, 1.998, 20.13], [7.99, 1.998, 21.543], [7.99, 7.99, 22.955], [1.998, 7.99, 24.368], [1.998, 1.998, 25.78], [7.99, 1.998, 27.193], [7.99, 7.99, 28.605], [1.998, 7.99, 30.018], [1.998, 1.998, 31.43], [7.99, 1.998, 32.843], [7.99, 3.995, 17.305], [1.998, 3.995, 18.718], [1.998, 5.993, 20.13], [7.99, 5.993, 21.543], [7.99, 3.995, 22.955], [1.998, 3.995, 24.368], [1.998, 5.993, 25.78], [7.99, 5.993, 27.193], [7.99, 3.995, 28.605], [1.998, 3.995, 30.018], [1.998, 5.993, 31.43], [7.99, 5.993, 32.843], [3.995, 7.99, 17.305], [5.993, 7.99, 18.718], [5.993, 1.998, 20.13], [3.995, 1.998, 21.543], [3.995, 7.99, 22.955], [5.993, 7.99, 24.368], [5.993, 1.998, 25.78], [3.995, 1.998, 27.193], [3.995, 7.99, 28.605], [5.993, 7.99, 30.018], [5.993, 1.998, 31.43], [3.995, 1.998, 32.843], [3.995, 3.995, 17.305], [5.993, 3.995, 18.718], [5.993, 5.993, 20.13], [3.995, 5.993, 21.543], [3.995, 3.995, 22.955], [5.993, 3.995, 24.368], [5.993, 5.993, 25.78], [3.995, 5.993, 27.193], [3.995, 3.995, 28.605], [5.993, 3.995, 30.018], [5.993, 5.993, 31.43], [3.995, 5.993, 32.843]]}, "superlattice_after_relaxing": {"cell_A": [[7.99, 0.0, 0.0], [0.0, 7.99, 0.0], [0.0, 0.0, 33.549]], "symbols": ["Si", "Si", "Si", "Ge", "Ge", "Si", "Ge", "Ge", "Ge", "Ge", "Ge", "Si", "Ge", "Ge", "Ge", "Si", "Ge", "Si", "Ge", "Ge", "Ge", "Ge", "Ge", "Ge", "Si", "Ge", "Ge", "Ge", "Ge", "Ge", "Ge", "Si", "Si", "Si", "Si", "Ge", "Ge", "Ge", "Ge", "Si", "Ge", "Si", "Ge", "Ge", "Si", "Ge", "Ge", "Ge", "Ge", "Ge", "Ge", "Ge", "Ge", "Ge", "Ge", "Ge", "Ge", "Ge", "Ge", "Ge", "Ge", "Ge", "Ge", "Ge", "Ge", "Ge", "Ge", "Ge", "Ge", "Ge", "Ge", "Ge", "Ge", "Ge", "Ge", "Ge", "Ge", "Ge", "Ge", "Ge", "Ge", "Ge", "Ge", "Ge", "Ge", "Ge", "Ge", "Ge", "Ge", "Ge", "Ge", "Ge", "Ge", "Ge", "Ge", "Ge"], "positions_A": [[0.004, 7.998, 0.713], [1.967, 0.024, 2.064], [1.996, 1.969, 3.419], [0.032, 1.987, 4.811], [0.033, 7.958, 6.225], [1.997, 7.975, 7.622], [1.993, 1.967, 8.979], [0.005, 1.959, 10.405], [0.003, 3.989, 0.669], [2.02, 3.969, 2.063], [1.968, 6.02, 3.431], [0.006, 6.001, 4.822], [0.005, 4.025, 6.187], [1.989, 4.011, 7.619], [1.998, 6.026, 9.036], [0.009, 6.03, 10.411], [3.991, 7.99, 0.725], [6.023, 7.989, 2.042], [5.994, 1.963, 3.426], [3.963, 1.977, 4.811], [3.962, 7.985, 6.249], [5.993, 7.979, 7.616], [5.997, 1.994, 9.003], [3.99, 2.013, 10.404], [3.993, 3.996, 0.681], [5.971, 3.999, 2.051], [6.022, 6.028, 3.442], [3.989, 6.01, 4.82], [3.99, 3.997, 6.209], [6.002, 4.007, 7.613], [5.993, 5.997, 9.06], [3.986, 5.981, 10.412], [0.004, 7.966, 11.789], [1.968, 0.011, 13.141], [1.997, 1.968, 14.48], [0.028, 1.994, 15.867], [0.013, 4.02, 11.737], [2.022, 3.981, 13.142], [1.97, 6.021, 14.527], [0.0, 5.994, 15.907], [3.991, 7.961, 11.797], [6.023, 7.977, 13.119], [5.994, 1.972, 14.475], [3.968, 1.979, 15.868], [3.984, 4.024, 11.743], [5.97, 4.011, 13.106], [6.021, 6.02, 14.522], [3.996, 6.008, 15.91], [7.995, 7.969, 17.279], [1.989, 7.988, 18.717], [1.99, 2.001, 20.12], [7.99, 2.001, 21.541], [7.989, 7.989, 22.951], [1.999, 7.99, 24.364], [1.998, 1.999, 25.781], [7.99, 1.997, 27.197], [7.99, 7.99, 28.615], [2.006, 7.991, 30.02], [2.001, 1.992, 31.441], [7.989, 1.961, 32.849], [7.995, 4.015, 17.271], [1.994, 3.997, 18.702], [1.997, 5.989, 20.126], [7.987, 5.99, 21.535], [7.989, 3.996, 22.954], [1.998, 3.995, 24.365], [1.998, 5.992, 25.78], [7.99, 5.994, 27.197], [7.99, 3.996, 28.612], [1.992, 3.995, 30.032], [1.998, 6.0, 31.439], [7.996, 6.031, 32.862], [3.991, 7.998, 17.319], [6.002, 7.995, 18.707], [6.0, 2.001, 20.119], [3.995, 1.999, 21.528], [3.996, 7.991, 22.946], [5.991, 7.991, 24.366], [5.992, 1.999, 25.782], [3.996, 2.002, 27.197], [3.996, 7.99, 28.602], [5.985, 7.988, 30.023], [5.989, 1.991, 31.439], [3.997, 2.016, 32.864], [3.99, 3.985, 17.284], [5.996, 3.99, 18.691], [5.993, 5.989, 20.112], [3.998, 5.991, 21.533], [3.996, 3.994, 22.949], [5.992, 3.995, 24.367], [5.992, 5.992, 25.781], [3.995, 5.989, 27.196], [3.996, 3.997, 28.621], [5.998, 3.998, 30.035], [5.992, 6.0, 31.45], [3.989, 5.974, 32.863]]}, "run_times": ["r²SCAN+rVV10 relaxation of a strained layer in VASP, 2 runs (4 to 32 atoms): 76 to 1,591 s each on 16 vCPUs (AMD EPYC, Intel Xeon).", "r²SCAN and HSE06 levels of a strained layer in VASP, 2 runs (4 to 32 atoms): 237 to 1,991 s each on 16 vCPUs (AMD EPYC, Intel Xeon).", "r²SCAN levels of a strained layer, without and with spin–orbit coupling, in VASP, 2 runs (4 to 32 atoms): 44 to 565 s each on 16 vCPUs (AMD EPYC).", "r²SCAN relaxation of the superlattice in VASP (96 atoms): 1,253 s on 60 vCPUs (AMD EPYC)."]}